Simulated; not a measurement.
{"formula": "ScV2Ga4", "space_group": "I4/mmm", "property": "magnetic ordering temperature, exchange couplings and magnons", "method": {"name": "r²SCAN linear response, with a classical Monte Carlo", "program": "The DFT code and UppASD 6.0.2"}, "notes": ["The spins are turned slightly, with all the electrons free to relax, and the energy is mapped on E = −Σ J e·e over pairs of unit vectors, so a positive J favours parallel spins.", "The Curie–Weiss temperature is much rougher than an ordering temperature, and can have the wrong sign where couplings compete.", "A coupling's neighbours are the number of such pairs that an atom of its first site has, on average."], "caution": "Some of these results are doubtful; see the notes after them.", "values": {"neel_temperature_K": 981, "mean_field_temperature_K": 1340, "curie_weiss_temperature_K": -716, "model_keeps_the_order": true, "magnon_bandwidth_meV": 740, "fastest_magnon_speed_km_per_s": 180, "slowest_magnon_speed_km_per_s": 140, "mean_spins_with_what_they_induce_μB": {"V": 1.39}, "chief_couplings": [{"pair": "V–V", "distance_Å": 2.62, "neighbours": 2, "spins": "opposed", "J_meV": -77.9}, {"pair": "V–V", "distance_Å": 4.57, "neighbours": 4, "spins": "parallel", "J_meV": 19.0}, {"pair": "V–V", "distance_Å": 5.24, "neighbours": 2, "spins": "parallel", "J_meV": 12.9}, {"pair": "V–V", "distance_Å": 5.27, "neighbours": 8, "spins": "opposed", "J_meV": -15.3}, {"pair": "V–V", "distance_Å": 6.96, "neighbours": 8, "spins": "parallel", "J_meV": -4.1}, {"pair": "V–V", "distance_Å": 6.98, "neighbours": 4, "spins": "opposed", "J_meV": 11.8}, {"pair": "V–V", "distance_Å": 6.98, "neighbours": 4, "spins": "opposed", "J_meV": -4.5}]}, "structure": {"cell": {"a": 6.468, "c": 5.24}, "sites": [["Sc", "2a", 0, 0, 0], ["V", "4d", 0, 0.5, 0.25], ["Ga", "8h", 0.3011, 0.3011, 0]], "relaxed_in": "r²SCAN", "starting_structure": "a calculated one from the Materials Project"}, "ground_state": {"method": "r²SCAN", "program": "dft", "energy_above_hull_meV_per_atom": 0, "magnetic_order": "antiferromagnetic"}, "notes_on_the_results": {"notes": ["The state that began with all its spins parallel has lost its moments, and lies 115 meV per spin above this order in r²SCAN, which is far less than parallel spins do in the model. So its spins don't follow the model, and none of these values can be relied on.", "In this calculation it is a metal.", "All of one atom's couplings add up to: V +347 meV. In such a sum each counts as positive where it favours this order. The model fades them out between 12 and 24 Å, and each sum is of the faded ones, though the chief couplings are given whole. In the model, parallel spins lie 266 meV per spin above this order, with the structure held.", "In the model this order is stable against every small turn, so no spiral, canting or other order lies lower.", "Couplings that oppose this order cancel 31% of those that favour it. The Monte Carlo's figure is sensitive to errors in that share.", "The magnons are from linear spin-wave theory without anisotropy. The higher magnons would be broadened by the electrons' spin flips.", "The response is on a k-mesh of 432 points, with a smearing of 0.1 eV.", "A metal's distant couplings converge slowly. In our test on 142 metals of up to 16 atoms, by the force theorem, a k-mesh 1.5 times as fine, with the couplings faded out by 36 Å, changed the mean-field temperature by a median 1%. It changed those stiffnesses and magnon speeds that we would give as values by a median 3%, and one in ten by over 14%, and it reversed the order's stability against small turns in 9 of the metals.", "The remaining notes are on the crystal's structure and ground state.", "Only some starts reach its moments, and DFT often gives such a metal moments that the real one lacks, so this one's may not be real."]}, "run_times": {"this_property": ["r²SCAN single point (14 atoms, 72 k-points, spin-polarised, light settings): 29 s on 4 vCPUs (Intel Xeon).", "r²SCAN single point with exchange couplings (14 atoms, 432 k-points, spin-polarised): 19 min on 8 vCPUs (Intel Xeon).", "UppASD, classical Heisenberg Monte Carlo temperature scan with the model's ground state and spin waves (4 spins and 2,100 couplings per cell, supercells of some thousands of spins): 3.8 min on 4 vCPUs (AMD EPYC).", "Together these used 2.8 vCPU-hours."]}}